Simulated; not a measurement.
{"what": "The passage of one Ar atom from the gas through monolayer 1H-MoSe₂ with one Se vacancy in the upper face.", "series": ["Gases through monolayer 1H-MoSe₂ with one Se vacancy in the upper face (the gas changes)", "Ar through openings in monolayer 1H-MoSe₂ (the opening changes)", "Ar through sheets with one chalcogen vacancy in the upper face (the sheet changes)"], "method": "Plane-wave PAW DFT in VASP 6.6.1, with Gaussian smearing of 0.01 eV, and a correction of the energy for the cell's dipole. Structures, and every value that names no other method, are from r²SCAN+rVV10 on Γ alone, at its own lattice constant. Structures, paths and vibrations are on quicker settings (450 eV, coarser grids and softer datasets), and the values under energies are single points at 500 eV. At each minimum and top the next lower total moment was tried too. So was the next higher, if the free guest and the empty sheet have that much, if moments were opposed, or if the gap for turning a spin was under 1.2 eV. Where a low-lying state had two or more unpaired electrons on separate atoms, one start with those opposed was tried as well. The values of HSE06+D3(BJ), rev-vdW-DF2, RPBE+D3(0) are single points at those structures, from r²SCAN+rVV10's lowest spin state and any of another total within 0.4 eV, and not their own minima or saddles. D3 is added by the library dftd3, with no three-body term. Each value under energies includes the change that r²SCAN+rVV10 gave on a shifted 2×2 k-mesh. The periodic cell is neutral, with one guest, and the sheet free-standing, with no substrate or field. Spin is collinear, with no spin–orbit coupling. Energies are static, with no zero-point or thermal terms, except where they say so.", "search": "The learned potential PET-MAD-S 1.6 proposed the structures. It relaxed the gas from 36 random places and turns within the sheet, each at a fixed height and within 2.1 Å of the defect's middle, and from ten above it. From 3 of the lowest of those in which the gas and the sheet stayed whole, it pulled the gas out to both sides, which gave 3 whole ways through. r²SCAN+rVV10 followed the lowest from end to end, by our own optimiser: each image was relaxed across the path, with a spring to its proposed place, and the saddles of any highest humps were then converged with no spring. A saddle's order was tested only in the gas's own vibrations. Minima were relaxed in r²SCAN+rVV10 with every atom free and the cell fixed. No way was tried on which the gas comes out in pieces or changes atoms with the sheet, and reactions weren't searched for, so a lower route or minimum may exist.", "lab_check": "This kind missed four of its five marks against measurements, in r²SCAN+rVV10, one of them only for want of two rates. The barriers out of bilayer silica's cage for Ar, Kr and Xe are 1% under, 11% over and 22% over those that we infer from release temperatures on Ru (Zhong et al., Adv. Funct. Mater. 29, 1806583), so their rise from Ar to Xe is 57% too steep. Ten wells on graphene are 19% deeper in all than values scaled from graphite's, and neon's twice as deep. Three wells' heights are within 4%. Of twelve measured limits on rates through perfect sheets, ten are met, and for two we have no rate. We found no measured barrier for a known vacancy, boundary or hole, so those are unchecked.", "known_errors": "The search can miss a lower path or minimum. Eight random cases were searched again, harder and from another seed: seven gave the same within 2 meV, and one a top 16% higher. In cells 1.8 times as large, three cases on graphene and h-BN had tops and wells within 7%. The other functionals are at the main one's lattice constant, so part of their spread is strain. In graphene and h-BN, RPBE gains about 0.8 eV for each Å by which the sheet's bonds lengthen in all, which can be most of a low barrier, and rev-vdW-DF2 a third of that. On the chalcogenides that turns the relaxations' noise into up to 0.01 eV, or all of helium's well. ", "definitions": "Energies count from the free, relaxed gas and the empty sheet, unless they say otherwise. The path runs from above the sheet to below it. A height is that of the gas's centre of mass over the sheet's middle plane, as that lies about the opening. A well is a minimum in which the gas is whole, and none of its atoms lies within 1.2 times their covalent radii's sum of one of the sheet's. A minimum that fails that test counts as bonded, but for a noble gas's. The energy that is simply called the well's is that of the lowest before the path's first hump, or where the faces are alike, of any deeper one after its last, whose mirror image would come first. One within the opening is any between the first and last humps, and can lie outside the sheet. The contacts are the shortest, and the tightest for the atoms' covalent radii, and needn't be whole shells. An element's widening is the mean move, away from the gas and within the sheet's plane, of its atom that is nearest to the gas and any up to 0.3 Å further.", "empty_sheet": {"cell": "Mo27Se53", "lattice_constant_A": 3.308, "faces_are_alike": false, "widest_straight_channel_radius_to_the_nuclei_A": 1.83, "cell_moment_muB": 0, "gap_between_the_cells_levels_at_Γ_eV": {"r²SCAN+rVV10": 1.18, "HSE06+D3(BJ)": 1.6}, "about": "It was relaxed from the lowest form that an earlier search, in our DFT code, had found from starts near the plain cut. One whose atoms have hopped to other sites could be lower.", "largest_move_as_the_opening_relaxed_A": 0.16}, "free_gas": {"moment_muB": 0}, "energies": {"top_over_the_free_gas_eV": {"r²SCAN+rVV10": 8.04, "HSE06+D3(BJ)": 7.53, "rev-vdW-DF2": 7.88, "RPBE+D3(0)": 8.48}, "well_over_the_free_gas_eV": {"r²SCAN+rVV10": -0.152, "HSE06+D3(BJ)": -0.197, "rev-vdW-DF2": -0.135, "RPBE+D3(0)": -0.142}, "well_after_the_top_over_the_free_gas_eV": {"r²SCAN+rVV10": -0.089, "HSE06+D3(BJ)": -0.13, "rev-vdW-DF2": -0.085, "RPBE+D3(0)": -0.093}, "top_over_the_well_eV": {"r²SCAN+rVV10": 8.19, "HSE06+D3(BJ)": 7.72, "rev-vdW-DF2": 8.01, "RPBE+D3(0)": 8.62}}, "the_gas's_vibrations_per_cm": {"about": "Harmonic, with the sheet held still, and negative where imaginary. Those under about 100 are within the noise.", "at_the_top": [191, 333], "along_the_path": -103}, "what_zero_point_energy_would_add_to_the_top_eV": 0.033, "rates": {"about": "Passages a second through one opening, from the gas at 1 bar, by harmonic transition-state theory with no tunnelling: the prefactor times exp(−top/kT). The prefactor has the ideal gas's free energy, and its vibrations and zero-point energy, free and at the top, with the sheet held still and soft or imaginary modes taken as at least 50 cm⁻¹. It counts one saddle, however many alike there are, and assumes that the opening is empty, so it's rough, by a factor of ten or more. A method whose rate would exceed that at which the gas arrives at the channel is left out.", "at_25_C": {"the_gas's_entropy_J_per_mol_K": 155, "log10_of_arrivals_per_s": 8.4, "log10_of_the_prefactor_per_s": 5.6, "log10_of_the_rate_per_s": {"r²SCAN+rVV10": -130.3, "HSE06+D3(BJ)": -121.7, "rev-vdW-DF2": -127.6, "RPBE+D3(0)": -137.8}, "spread_in_decades": 16.1}, "at_400_C": {"the_gas's_entropy_J_per_mol_K": 172, "log10_of_arrivals_per_s": 8.2, "log10_of_the_prefactor_per_s": 5.8, "log10_of_the_rate_per_s": {"r²SCAN+rVV10": -54.4, "HSE06+D3(BJ)": -50.6, "rev-vdW-DF2": -53.2, "RPBE+D3(0)": -57.7}, "spread_in_decades": 7.1}}, "well_before_the_top": {"height_A": 4.11, "from_the_axis_A": 0.0, "closest_contacts_A": ["Ar to Se 3.97", "Ar to Se 3.97", "Ar to Se 3.97", "Ar to Se 3.97", "Ar to Se 3.97", "Ar to Se 3.97"], "bader_charge_e": -0.02, "largest_move_of_a_sheet_atom_A": 0.0, "cell_moment_muB": 0, "gap_between_the_cells_levels_at_Γ_eV": {"r²SCAN+rVV10": 1.18, "HSE06+D3(BJ)": 1.59}}, "well_after_the_top": {"height_A": -4.99, "from_the_axis_A": 1.99, "closest_contacts_A": ["Ar to Se 3.85", "Ar to Se 3.86", "Ar to Se 3.91"], "bader_charge_e": -0.01, "largest_move_of_a_sheet_atom_A": 0.0, "cell_moment_muB": 0, "gap_between_the_cells_levels_at_Γ_eV": {"r²SCAN+rVV10": 1.18, "HSE06+D3(BJ)": 1.59}}, "top_of_the_path": {"height_A": -1.56, "from_the_axis_A": 1.35, "closest_contacts_A": ["Ar to Mo 2.47"], "bader_charge_e": -0.07, "widening_A": {"Mo": 1.56}, "largest_move_of_a_sheet_atom_A": 1.59, "sheet_bonds_opened": ["Mo–Se from 2.49 to over 5 Å"], "sheet_bonds_made": ["Mo–Se from 4.21 to 2.60 Å"], "cell_moment_muB": 0, "largest_opposed_moments_in_the_atoms'_spheres_muB": {"r²SCAN+rVV10": [0.83, -0.83], "HSE06+D3(BJ)": [1.05, -1.05], "RPBE+D3(0)": [0.43, -0.43]}, "gap_between_the_cells_levels_at_Γ_eV": {"r²SCAN+rVV10": 0.6, "HSE06+D3(BJ)": 1.0}, "energy_of_deforming_the_sheet_alone_eV": 5.95}, "path": {"about": "In r²SCAN+rVV10 on the quicker settings and the coarser mesh, with the smearing's entropy. Here energies count from the first image, in which the gas is already near the sheet, at about -0.12 eV from the free gas. The images include the saddles that were climbed. The others are only roughly relaxed, on springs, and can lie a few per cent over those. Of two humps that mirror each other only one was climbed. ", "saddles": [{"eV": 8.07}]}, "structures": {"about": "Cartesian positions in Å, from r²SCAN+rVV10, of the guest and then of 24 of the sheet's atoms about its way.", "cell": [[14.884, 8.593, 0.0], [-14.884, 8.593, 0.0], [0.0, 0.0, 17.0]], "empty": ["Mo 3.27 -1.89 -0.04", "Mo 1.57 0.91 -0.10", "Se 3.19 0.00 1.62", "Se 3.30 0.02 -1.70", "Mo -1.57 0.91 -0.10", "Se 0.00 0.00 -1.81", "Se -1.60 2.76 1.62", "Se -1.67 2.84 -1.70", "Mo 0.00 3.77 -0.04", "Se 1.60 2.76 1.62", "Se 1.67 2.84 -1.70", "Mo -1.64 -4.75 0.00", "Se 0.00 -5.71 1.67", "Se 0.00 -5.73 -1.64", "Mo -3.27 -1.89 -0.04", "Se -1.59 -2.76 1.62", "Se -1.63 -2.87 -1.70", "Mo 1.64 -4.75 0.00", "Mo 0.00 -1.81 -0.10", "Se 1.59 -2.76 1.62", "Se 1.63 -2.87 -1.70", "Mo -4.93 0.96 0.00", "Se -3.19 0.00 1.62", "Se -3.30 0.02 -1.70"], "well_before_the_top": ["Ar 0.00 0.00 3.98", "Mo 3.27 -1.89 -0.04", "Mo 1.57 0.91 -0.10", "Se 3.19 0.00 1.61", "Se 3.30 0.02 -1.70", "Mo -1.57 0.91 -0.10", "Se 0.00 0.00 -1.82", "Se -1.60 2.76 1.61", "Se -1.67 2.84 -1.70", "Mo 0.00 3.77 -0.04", "Se 1.60 2.76 1.61", "Se 1.67 2.84 -1.70", "Mo -1.64 -4.75 0.00", "Se 0.00 -5.71 1.67", "Se 0.00 -5.73 -1.64", "Mo -3.27 -1.89 -0.04", "Se -1.59 -2.76 1.61", "Se -1.63 -2.87 -1.70", "Mo 1.64 -4.75 0.00", "Mo 0.00 -1.81 -0.10", "Se 1.59 -2.76 1.61", "Se 1.63 -2.87 -1.70", "Mo -4.93 0.96 0.00", "Se -3.19 0.00 1.61", "Se -3.30 0.02 -1.70"], "well_after_the_top": ["Ar -0.06 -1.99 -5.11", "Mo 3.27 -1.89 -0.04", "Mo 1.57 0.91 -0.10", "Se 3.19 0.00 1.62", "Se 3.30 0.02 -1.70", "Mo -1.57 0.90 -0.10", "Se 0.00 0.00 -1.81", "Se -1.60 2.76 1.62", "Se -1.67 2.84 -1.70", "Mo 0.00 3.77 -0.04", "Se 1.60 2.76 1.62", "Se 1.67 2.84 -1.70", "Mo -1.64 -4.75 0.00", "Se 0.00 -5.71 1.67", "Se 0.00 -5.73 -1.64", "Mo -3.27 -1.89 -0.04", "Se -1.59 -2.76 1.62", "Se -1.63 -2.87 -1.70", "Mo 1.64 -4.75 0.00", "Mo 0.00 -1.81 -0.10", "Se 1.59 -2.76 1.62", "Se 1.63 -2.87 -1.70", "Mo -4.93 0.96 0.00", "Se -3.19 0.00 1.62", "Se -3.29 0.02 -1.70"], "top_of_the_path": ["Ar 0.00 -1.35 -1.77", "Mo 3.38 -1.98 -0.15", "Mo 1.52 1.33 -0.44", "Se 2.92 0.04 1.35", "Se 3.24 -0.01 -1.83", "Mo -1.53 1.33 -0.44", "Se 0.00 1.18 -2.46", "Se -1.54 2.87 1.52", "Se -1.77 3.31 -1.84", "Mo 0.00 4.01 -0.11", "Se 1.54 2.87 1.52", "Se 1.77 3.32 -1.84", "Mo -2.00 -4.98 0.02", "Se 0.00 -5.58 1.60", "Se 0.00 -5.66 -1.60", "Mo -3.38 -1.97 -0.15", "Se -1.69 -2.89 1.46", "Se -2.10 -3.29 -1.87", "Mo 2.00 -4.98 0.02", "Mo 0.00 -3.38 -0.35", "Se 1.69 -2.89 1.46", "Se 2.09 -3.29 -1.87", "Mo -4.84 0.94 -0.05", "Se -2.92 0.03 1.35", "Se -3.24 -0.01 -1.83"]}, "run_times": ["r²SCAN+rVV10 relaxations of the perfect sheet's unit in VASP, at eight lattice constants (3 atoms): 997 s on 32 vCPUs (AMD EPYC).", "r²SCAN+rVV10 relaxation in VASP, with any trials of other spin states, 5 runs (80 to 81 atoms): 1,490 to 2,103 s each on 32 vCPUs (AMD EPYC, Intel Xeon).", "a search for resting places and paths, by the learned potential PET-MAD-S 1.6 (81 atoms): 1,300 s on 8 vCPUs (Intel Xeon).", "r²SCAN+rVV10 relaxation of one image across its path, in VASP, 23 runs (81 atoms): 512 to 4,284 s each on 16 vCPUs (AMD EPYC, Intel Xeon).", "r²SCAN+rVV10 search for a saddle in VASP, with the guest's vibrations and any trials of other spin states there (81 atoms): 4,878 s on 32 vCPUs (AMD EPYC).", "single points in VASP, with any trials of other spin states, by r²SCAN+rVV10, rev-vdW-DF2, RPBE+D3(0), 4 runs (80 to 81 atoms): 6,689 to 17,186 s each on 16 vCPUs (AMD EPYC, Intel Xeon).", "single points in VASP, with any trials of other spin states, by r²SCAN+rVV10, HSE06+D3(BJ), 4 runs (80 to 81 atoms): 3,524 to 12,124 s each on 32 vCPUs (AMD EPYC, Intel Xeon).", "single points in VASP, with any trials of other spin states, by r²SCAN+rVV10 (80 atoms): 8,759 s on 16 vCPUs (AMD EPYC).", "single points in VASP, with any trials of other spin states, by r²SCAN+rVV10, rev-vdW-DF2, RPBE+D3(0) (1 atoms): 241 s on 8 vCPUs (AMD EPYC).", "single points in VASP, with any trials of other spin states, by r²SCAN+rVV10, HSE06+D3(BJ) (1 atoms): 191 s on 8 vCPUs (AMD EPYC).", "single points in VASP, with any trials of other spin states, by r²SCAN+rVV10 (1 atoms): 88 s on 8 vCPUs (AMD EPYC)."]}